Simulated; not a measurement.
{"film": "Ir", "face": "Ir(100)", "precursor": "IrCp(CO)2", "co_reactants": ["O3", "H2"], "abbreviations": {"CpH": "cyclopentadiene, C5H6", "Cp": "cyclopentadienyl, C5H5"}, "about": "A calculated cycle of thermal atomic layer deposition (ALD), in growth on one face of the film itself, so it says nothing of nucleation on another material. Its values are calculated, and use a measurement only where they say so. The precursor and the process may never have been tried, and volatility wasn't calculated. * marks an adsorbed species, (g) a gas and (s) a solid. Formulas show which atoms are joined, and no multiple bonds.", "caveat": "In rev-vdW-DF2's tests of this slab with Cl, CO and an adatom, a finer k-mesh than the energies' moved an energy of adsorption by up to 0.009 eV (0.5%), a wider cell (where the site was the same) by 0.02 eV (0.9%), and more held layers by 0.06 eV (3.3%), where the percentages are of those energies' mean size. This face is as it was cut. A real clean Ir(100) takes on a denser, nearly hexagonal top layer, which many adsorbates undo, and which wasn't calculated.", "series": ["Thermal ALD on Ir(100) with O3 and then H2, in which the metal's precursor changes", "Thermal ALD on Ir(100) from IrCp(CO)2, in which the co-reactant changes", "Thermal ALD from IrCp(CO)2 and O3 and then H2, in which the film or its face changes"], "conditions": "IrCp(CO)2 at 10 Pa for 2 s, then O3 at 100 Pa for 10 s, then H2 at 100 Pa for 10 s, each followed by 5 s in vacuum.", "method": {"slab": "The slab was cut from the crystal at rev-vdW-DF2's lattice (a = 3.859 Å), and is 7.7 Å thick, with its lowest 60% of atoms held. In rev-vdW-DF2 its surface energy is 22% above that of the lowest face that was tried, (111).", "dft": "Plane-wave PAW DFT in our DFT code. Each adsorbed fragment and each step was calculated alone on a slab about 11 to 14 Å wide. Learned potentials proposed poses and paths, and rev-vdW-DF2 gave the structures and the adsorbates' harmonic vibrations. r²SCAN+rVV10, optB88-vdW and RPBE are single points on those. optB88-vdW is close kin to rev-vdW-DF2, so their agreement shows little. RPBE has no dispersion, and can leave a molecule unbound on those structures, which acts as a false barrier to its landing, so its kinetics means little for bulky precursors.", "network": "The steps were listed by rule: the loss of each ligand, the scissions of small fragments, chosen transfers of H and of ligands, and the ways to volatile products. A step outside that list may be faster. A metal complex or silane that any of our cycles doses is taken only in the pose in which it lands, even where a step makes it on the face. Some have a form that is lower by 0.2 to about 2 eV, so such a step can be far too slow. A larger ligand breaks down only by the one or two routes that a rough search with the learned potential PET-MAD found easiest, and takes H in one order. That choice matters: for one Ru precursor, adding other cycles' carbon fragments cut the growth 7 to 600 times, and the precursor's own deposition thousands of times.", "rates": "Harmonic transition-state theory, on the adsorbates' own modes less a saddle's lowest, with those under 50 cm⁻¹ raised to that, and ideal gases with their full entropy. There's no tunnelling, and equivalent paths count once. Diffusion and a molecule's landing in its adsorbed state are assumed to have no barrier. An atom joins or leaves a solid, with no barrier, as a bare adatom. On a flat face a lone one usually lies well above the solid, so the last ligand may leave more easily at a real step or island. A metal atom can also do so with one of the face's O, as at a kink, and in a further run with one halogen. Either can give etching, which may or may not be real. Where DFT's layers of a compound film's own elements, or of Al or Zn, gather into islands, atoms also pass straight between those and the solids, which can speed etching as well as growth, though a step's values are a lone adatom's. Other atoms first have to leave theirs.", "simulation": "Our own mean-field rate equations, with 15 sites a nm² and nothing fitted to measurements, ran from the clean face for up to 100 cycles. Residues can go on building up for thousands, so even a growth that isn't marked as still changing may later fall, or stop. By-products never return, one with a metal, Si or B but no C or H leaves no faster than its vapour pressure in that functional allows (where it isn't also a reactant, and the calculated solids and 100 Pa of O2 can make it up; RPBE's is often many powers of ten above the others', and can give false etching), and the face keeps its structure. In a cycle, residues stay on top and block the face, and a solid that their chemical potentials favour is only noted. The precursor was also run by itself, on the steps that all its cycles on this face share, and once more with its metal's carbides, nitrides, oxides and phosphides free to grow and one atomic layer of the film within reach. Any carbon of its own can also become graphite, with no barrier, in a third such run, and in no other. In those three its own O, and its N except on a nitride, are crowded as its other fragments are. No other solid has a surface of its own, so the model can miss the growth of an oxide that ends a real window. The cycles ended sooner only where they repeated exactly, or were very slow to integrate. Any others are marked as still changing if their deposit varied by over 5% plus 0.005 atoms a nm² in the last 30, unless they swing. A swing's mean can depend on the time steps. Bare foreign adatoms that are under 1e-20 a site name no solid, unless the face also holds islands of them, or bare carbon chains.", "crowding": "A fragment's binding weakens as in DFT's layers of it, or of one with the same two or more atoms other than H, and steeply beyond the densest, which a small cell can make too sharp for a large ligand. Any other, and NH3, is raised by the layer's spreading pressure times its van der Waals footprint, and if it's volatile by at most its binding. Any attraction in DFT's layers is left out, unless single atoms gather into islands. A gas with a calculated vapour pressure counts as volatile above 1e-4 Pa, a sharp switch that can itself start or stop the growth. Only this cycle's own layers lend their curves, so another cycle on this face may crowd the same fragment differently. A molecule that may lie on top of the layer takes almost no room, so one that evaporates slowly can pile up past a layer. A metal complex's saddle is raised as its reactants are, and any other by the mean of its two sides. There are no hydrogen bonds between unlike species, so NH3 and H2O are hindered too much. In 5678 of our rev-vdW-DF2 calculations of a fragment or a saddle in a layer of another, made after this rule was chosen, the mean rise was 0.52 eV, and 0.80 eV by this rule, whose mean error was 0.50 eV (77% of the rises' mean size). 40% of those layers were of O, CO, Cl or F, and 75% on pure metals. A full layer can jam, since a step's products need their whole size in it, which can give a false lack of growth. Growth can be very sensitive to those sizes: making one residue 7% smaller cut one cycle's a hundredfold, and giving fragments that differ only in H their own sizes, in place of one, moved some onsets by over 200 K, in several functionals alike. The model also assumes that H crowds only H, that bare metal atoms crowd only each other, that a co-reactant's own O, N, halogen, Si, B, Al or Zn species crowd only each other (but for O beside a halide or oxide precursor), and that all the rest crowd each other. In DFT's layers those groups do crowd each other. The assumption stands in for a real layer's defects and for reactions on top of it, so the groups' amounts can add up to more than a real face holds. One further run has a single group. Where a layer was calculated in two cells, and its lone fragment binds more strongly in the wider one than in the narrower, that gain is left out, as is any smaller repulsion."}, "checks_against_measurements": ["This model missed our pass mark against published processes (70% of each outcome right, and temperatures within 50 K, better than guessing their median and 75% in order). So did an earlier version, whose cases guided its changes. It ran at its own doses, on flat faces, and is fitted to no case, but wasn't built blind to any. Growth counted, self-limited or not, at any temperature that the paper tried, unless one foreign solid stayed favoured. The figures are rev-vdW-DF2's. Its new cases are too few for a pass. Of 6 processes that grew the metal, it grew it in 3, but all of those are just old cases with one more dose. In 6 that grew an oxide or a nitride, it grew no metal, but nothing else either. For 7 precursors, its temperatures of decomposition were a mean 219 K from the published ones (42% of the absolute temperature; +162 K with its sign), or 120 K (23%; +40 K) if their carbon can become graphite, against 85 K for guessing their median. Many of the published ones are only upper bounds, and one is disputed. On the old cases, which are no test of the changes, it grew the metal in 19 of the 24 that did (RPBE in 4, and rev-vdW-DF2 in 2 if every adsorbate crowds every other), and wrongly in 3 of the 11 that didn't. It was off by 78 K (16%; +58 K) in 18 lowest reported temperatures of growth, against 47 K for guessing, and by 267 K (50%; +255 K) in 8 of decomposition, or 126 K (24%; +37 K) with graphite, against 86 K. Temperatures outside 50 to 650 °C count as those ends, and without graphite 9 of the 15 precursors didn't decompose below 650 °C. Most of the processes that grew the metal burn the ligands of Ru, Rh or Ir, and none confirms the model's growth from a chloride, or of a silicide or an aluminide.", "The model also missed our pass mark on published processes for Co, Cu, Ni, Pt, W and four nitrides, with no silicide or aluminide among them. They were listed beforehand, but the model was then changed after runs on closely related cycles, and a few weren't calculated. In rev-vdW-DF2 it grew the metal in 13 of 15 that did (7 if every adsorbate crowds every other, and 4 in RPBE), though two of those were only a Cu precursor's own decomposition. The count stayed at 13 until more of nitrogen's steps were added, which made it 14, but that came after these results had been seen, so the gain is no test. It grew the metal in just 2 of 12 more that had been set aside as poorer tests. It grew a conducting nitride in 2 of 10 that did, and only from 450 °C. Of 28 that gave an oxide, another nitride or nothing, it wrongly grew the conductor in 11 (4 with that crowding), and nothing in 14. With O₂ or O₃ as the only co-reactant, all 12 processes of Co, Cu, Ni and W really gave oxides, but it gave the metal in 7. It was off by a mean 122 K (23% of the absolute temperature; +89 K with its sign) in 11 lowest reported temperatures of growth, most of all on the nitrides, against 79 K for guessing their median. In 11 temperatures of decomposition, many only bounds and none on Cu or Ni, it was off by 264 K (51%; +264 K), or 135 K (26%; +84 K) with graphite, against 66 K. Those figures count as 650 °C the 2 that didn't grow below that, and the 7 that didn't decompose (1 with graphite).", "Against the tabulated enthalpies of 26 whole reactions of 12 precursors (halides, carbonyls and RuO₄), for each molecule of precursor, the mean absolute error was 1.57 eV (47% of the mean size) in rev-vdW-DF2, 1.59 (47%) in r²SCAN+rVV10, 1.94 (57%) in optB88-vdW and 1.76 (52%) in RPBE. Every one was too far uphill in every method, so the methods' spread doesn't show this error. VASP repeated three of them in all but RPBE, and was a further 0.05 to 0.36 eV uphill (2% to 13% of the error). In rev-vdW-DF2, 93 differences between them of over 0.3 eV (5.1 on average) were 15% off, and 95% had the right sign. So rev-vdW-DF2 missed our pass mark (0.5 eV and 15%). For 3 that burn two precursors' ligands, the mean absolute error was 5.53 eV (8.9% of the mean size) in rev-vdW-DF2, 4.46 (7.1%) in r²SCAN+rVV10, 5.67 (9.1%) in optB88-vdW and 4.88 (7.8%) in RPBE. So rev-vdW-DF2 missed our pass mark (the same).", "Against 15 barriers of small molecules on Ru, Rh, Ir and NiAl, derived from measurements (three are those of functionals that match molecular beams, one of them RPBE), the mean absolute error was 0.41 eV (46% of the mean size) in rev-vdW-DF2, 0.50 (55%) in r²SCAN+rVV10, 0.35 (39%) in optB88-vdW and 0.16 (18%) in RPBE. On average rev-vdW-DF2 put the 7 from the gas 0.56 eV (77%) too low, the 5 splittings on the surface 0.29 eV (31%) too low and the 3 recombinations 0.28 eV (22%) too high. In rev-vdW-DF2, 29 differences between them of over 0.2 eV (0.87 on average) were 58% off, and 86% had the right sign. So rev-vdW-DF2 missed our pass mark (0.2 eV and 25%, with differences under 50% off and 85% right in sign). RPBE met it. Trends between faces are barely tested. No measured case had a halogen, a precursor or a large ligand, or was on Mo or a silicide.", "Against 9 binding energies of H, O and small molecules on Ru, Rh and Ir, derived from measurements, the mean absolute error was 0.33 eV (29% of the mean size) in rev-vdW-DF2, 0.49 (43%) in r²SCAN+rVV10, 0.33 (29%) in optB88-vdW and 0.29 (25%) in RPBE. In rev-vdW-DF2, all of them were too strong. RPBE's error is mostly that of NH₃ and two alkanes, which it binds too weakly or not at all. In rev-vdW-DF2, 7 differences between them of over 0.2 eV (0.61 on average) were 25% off, and 100% had the right sign. So rev-vdW-DF2 missed our pass mark (0.2 eV and 25%, with differences under 50% off and 85% right in sign). Trends between faces are barely tested. No measured case had a halogen, a precursor or a large ligand, or was on Mo or a compound."], "this_network": {"fragments": 97, "steps": {"with a saddle": 156, "with no saddle on their lowest proposed path": 3, "with an estimated top": 3, "dropped, since a fragment of theirs falls apart by itself": 2, "left out for want of a value": 1}, "layers": 12, "left_out": ["C2H5* → CH3* + CH2*"]}, "how_steps_are_given": "Each functional's list is the reaction energy and the barrier (electronic, in eV), and log10 of the rate constant per second at 200, 300 and 400 °C. All are for the bare face, and count from reactants that lie apart, so crowding changes them. A rate is the constant times each reactant's coverage, and a landing's is for one site at its dose's pressure. The bonds and the prefactor are rev-vdW-DF2's, and the prefactor goes with the electronic barrier at 300 °C. The lists of fastest steps rank only scissions, chosen transfers and desorption, and not additions or most other reverse steps, which may be faster.", "cycle": {"simulation": "rev-vdW-DF2's at 225 °C", "outcome": "self-limited growth", "its last cycle's balance for each Ir atom, to two figures, without traces but with side reactions, which an endless supply of gas can make huge": "IrCp(CO)2(g) + 4.7e+06 O3(g) + 2.9 H2(g) → Ir(s) + 4.7 CO2(g) + 2.1 CO(g) + 7.1e+06 O2(g) + 5.2 H2O(g)", "route": "One closed route along that cycle's net flows, for one unit of Ir. Others run beside it, so its net reaction needn't be the balance. On balance this route takes up no H2.", "net": {"reaction": "IrCp(CO)2(g) + 25/2 O3(g) → Ir(s) + 5 CO2(g) + 2 CO(g) + 25/2 O2(g) + 5/2 H2O(g)", "electronic energy, and free energy at 200, 300 and 400 °C with each gas at 1 bar, in eV": {"rev-vdW-DF2": [-41.64, -47.3, -48.51, -49.69], "r²SCAN+rVV10": [-47.47, -53.13, -54.34, -55.52], "optB88-vdW": [-42.36, -48.02, -49.23, -50.42], "RPBE": [-43.18, -48.84, -50.05, -51.23]}, "agreement": "The functionals agree on the sign at 300 °C, where they differ by up to 5.83 eV, or 12% of its mean size.", "by_other_methods": {"about": "Enthalpy at 298 K, partly from measurement. The gases and the solid's free atoms are in each method, in Gaussians, with rev-vdW-DF2's vibrations. The atoms condense by their elements' measured enthalpies of sublimation (CRC Handbook, 2000), and a compound forms from its elements in rev-vdW-DF2. It has no spin–orbit coupling, whose lowering of a heavy atom would put deposition further downhill. No rate or simulation uses it. Against the tabulated enthalpies of 12 reductions of gaseous halides and oxides by H₂, the mean absolute error was 0.46 eV (20% of the mean size) in ωB97M-V, 0.55 (23%) in ωB97M(2) and 0.35 (15%) in CCSD(T). So ωB97M-V missed our pass mark (0.5 eV and 15%). On the 26 reactions by which the slabs' methods were checked, the mean absolute error was 0.72 eV (21% of the mean size) in ωB97M-V, 0.85 (25%) in ωB97M(2) and 0.32 (9.4%) in CCSD(T). On the 3 that burn ligands, the mean absolute error was 1.68 eV (2.7% of the mean size) in ωB97M-V, 1.68 (2.7%) in ωB97M(2) and 0.32 (2.1%) in CCSD(T) (on the 1 that gave a value). No scored case had Rh or Ir.", "enthalpy_at_25_°C_eV": {"CCSD(T)": -46.47, "ωB97M-V": -50.38, "ωB97M(2)": -49.19}}}, "doses": [{"dose": "IrCp(CO)2", "sum": "IrCp(CO)2(g) → Ir(s) + CCHCHCHC* + 2 CO(g) + H2(g)", "steps": [{"step": "IrCp(CO)2(g) → IrCp(CO)2*", "rev-vdW-DF2": [-4.7, 0.0, 3.7, 3.6, 3.6], "r²SCAN+rVV10": [-5.28, 0.0, 3.7, 3.6, 3.6], "optB88-vdW": [-4.53, 0.0, 3.7, 3.6, 3.6], "RPBE": [-2.49, 0.0, 3.7, 3.6, 3.6]}, {"step": "IrCp(CO)2* → Ir(Cp)* + 2 CO*, with no saddle by assumption", "note": "Many starts of IrCp(CO)2* fell apart as they relaxed on the learned potential PET-MAD, so the simulation lets it split and rejoin with no saddle, beside any path that has one. DFT didn't test that.", "reaction_energy_eV": {"rev-vdW-DF2": -0.73, "r²SCAN+rVV10": -0.84, "optB88-vdW": -0.86, "RPBE": -1.46}}, {"step": "Ir(Cp)* → Ir(cyclo[CCHCHCHCH])* + H*", "rev-vdW-DF2": [0.17, 1.31, 0.0, 2.1, 3.6], "r²SCAN+rVV10": [0.06, 1.29, 0.2, 2.3, 3.7], "optB88-vdW": [0.31, 1.46, -1.6, 0.8, 2.4], "RPBE": [0.92, 1.86, -5.9, -2.8, -0.6], "bonds_at_the_saddle": "C–H 1.51 Å", "log10_prefactor": 13.6}, {"step": "Ir(cyclo[CCHCHCHCH])* → Ir* + cyclo[CCHCHCHCH]*", "rev-vdW-DF2": [0.23, 0.52, 7.5, 8.5, 9.2], "r²SCAN+rVV10": [0.31, 0.62, 6.4, 7.6, 8.4], "optB88-vdW": [0.17, 0.48, 8.0, 8.8, 9.5], "RPBE": [0.14, 0.48, 7.9, 8.8, 9.4], "bonds_at_the_saddle": "Ir–C 2.82 Å", "log10_prefactor": 13.1}, {"step": "cyclo[CCHCHCHCH]* → cyclo[CCCHCHCH]* + H*", "rev-vdW-DF2": [-0.08, 0.54, 8.5, 9.3, 9.9], "r²SCAN+rVV10": [-0.18, 0.5, 8.9, 9.7, 10.2], "optB88-vdW": [-0.03, 0.6, 7.8, 8.8, 9.4], "RPBE": [-0.08, 0.54, 8.4, 9.3, 9.9], "bonds_at_the_saddle": "C–H 1.51 Å", "log10_prefactor": 14.1}, {"step": "cyclo[CCCHCHCH]* → CCHCHCHC*", "rev-vdW-DF2": [-0.36, 0.94, 4.6, 6.3, 7.5], "r²SCAN+rVV10": [-0.5, 1.04, 3.5, 5.4, 6.8], "optB88-vdW": [-0.32, 0.83, 5.8, 7.3, 8.3], "RPBE": [-0.27, 0.72, 6.9, 8.2, 9.1], "bonds_at_the_saddle": "C–C 2.06 Å", "log10_prefactor": 14.5}, {"step": "CO* → CO(g)", "times": "2", "rev-vdW-DF2": [2.24, 2.24, -7.5, -3.5, -0.7], "r²SCAN+rVV10": [2.48, 2.48, -10.0, -5.6, -2.5], "optB88-vdW": [2.2, 2.2, -7.1, -3.2, -0.4], "RPBE": [1.87, 1.87, -3.6, -0.3, 2.0], "log10_prefactor": 16.2}, {"step": "2 H* → H2*, with no saddle by assumption", "note": "Many starts of H2* fell apart as they relaxed on the learned potential PET-MAD, so the simulation lets it split and rejoin with no saddle, beside any path that has one. DFT didn't test that.", "reaction_energy_eV": {"rev-vdW-DF2": 1.24, "r²SCAN+rVV10": 1.51, "optB88-vdW": 1.13, "RPBE": 1.04}}, {"step": "H2* → H2(g)", "rev-vdW-DF2": [0.05, 0.05, 11.7, 11.6, 11.6], "r²SCAN+rVV10": [0.07, 0.07, 11.5, 11.5, 11.4], "optB88-vdW": [0.06, 0.06, 11.5, 11.5, 11.5], "RPBE": [-0.03, 0.0, 12.6, 12.3, 12.2], "log10_prefactor": 12.1}, {"step": "Ir* → Ir(s)", "reaction_energy_eV": {"rev-vdW-DF2": -0.85, "r²SCAN+rVV10": -0.91, "optB88-vdW": -0.74, "RPBE": -0.7}}]}, {"dose": "O3", "sum": "CCHCHCHC* + 25/2 O3(g) → 5 CO2(g) + 25/2 O2(g) + 3/2 H2O(g) + O*", "steps": [{"step": "O3(g) → O2* + O*", "times": "25/2", "note": "No minimum was found for O3*, whose pieces stand for it.", "rev-vdW-DF2": [-5.43, 0.0, 5.1, 5.0, 5.0], "r²SCAN+rVV10": [-5.93, 0.0, 5.1, 5.0, 5.0], "optB88-vdW": [-5.52, 0.0, 5.1, 5.0, 5.0], "RPBE": [-4.49, 0.0, 5.1, 5.0, 5.0]}, {"step": "O2* → O2(g)", "times": "25/2", "rev-vdW-DF2": [2.0, 2.0, -4.0, -0.4, 2.1], "r²SCAN+rVV10": [1.94, 1.94, -3.5, 0.0, 2.5], "optB88-vdW": [2.02, 2.02, -4.3, -0.6, 1.9], "RPBE": [1.32, 1.32, 3.2, 5.5, 7.1], "log10_prefactor": 17.1}, {"step": "CCHCHCHC* + O* → CCHCHCHCO*", "rev-vdW-DF2": [0.07, 0.72, 5.4, 6.8, 7.7], "r²SCAN+rVV10": [0.24, 0.91, 3.5, 5.2, 6.4], "optB88-vdW": [0.09, 0.67, 6.0, 7.3, 8.1], "RPBE": [-0.14, 0.57, 7.1, 8.1, 8.9], "bonds_at_the_saddle": "C–O 1.99 Å", "log10_prefactor": 13.1}, {"step": "CCHCHCHCO* → CHCHCHC* + CO*", "rev-vdW-DF2": [-1.02, 0.25, 10.4, 10.9, 11.2], "r²SCAN+rVV10": [-1.19, 0.16, 11.4, 11.7, 11.9], "optB88-vdW": [-1.02, 0.27, 10.2, 10.7, 11.1], "RPBE": [-1.16, 0.19, 11.0, 11.3, 11.6], "bonds_at_the_saddle": "C–C 1.71 Å", "log10_prefactor": 13.1}, {"step": "CHCHCHC* → CCHCHC* + H*", "rev-vdW-DF2": [-0.2, 0.56, 8.5, 9.4, 10.0], "r²SCAN+rVV10": [-0.32, 0.51, 9.0, 9.8, 10.4], "optB88-vdW": [-0.15, 0.61, 8.0, 8.9, 9.6], "RPBE": [-0.16, 0.59, 8.1, 9.1, 9.7], "bonds_at_the_saddle": "C–H 1.42 Å", "log10_prefactor": 14.3}, {"step": "CCHCHC* + O* → CCHCHCO*", "rev-vdW-DF2": [-0.09, 1.01, 1.8, 3.6, 4.9], "r²SCAN+rVV10": [0.03, 1.08, 1.0, 3.0, 4.4], "optB88-vdW": [-0.21, 0.92, 2.7, 4.4, 5.6], "RPBE": [-0.31, 1.05, 1.4, 3.3, 4.7], "bonds_at_the_saddle": "C–O 2.13 Å", "log10_prefactor": 12.5}, {"step": "CCHCHCO* → CHCHC* + CO*", "rev-vdW-DF2": [-0.69, 0.79, 5.3, 6.8, 7.8], "r²SCAN+rVV10": [-0.83, 0.75, 5.7, 7.1, 8.0], "optB88-vdW": [-0.7, 0.82, 5.0, 6.5, 7.5], "RPBE": [-0.8, 0.77, 5.5, 6.9, 7.9], "bonds_at_the_saddle": "C–C 1.65 Å", "log10_prefactor": 13.7}, {"step": "CHCHC* + O* → CHCHCO*", "rev-vdW-DF2": [-0.12, 0.76, 4.9, 6.2, 7.2], "r²SCAN+rVV10": [-0.05, 0.88, 3.6, 5.2, 6.3], "optB88-vdW": [-0.09, 0.78, 4.6, 6.0, 7.0], "RPBE": [-0.29, 0.82, 4.2, 5.7, 6.8], "bonds_at_the_saddle": "C–O 2.00 Å", "log10_prefactor": 12.9}, {"step": "CHCHCO* → C2H2* + CO*", "rev-vdW-DF2": [-1.49, 0.05, 12.3, 12.4, 12.5], "r²SCAN+rVV10": [-1.59, 0.04, 12.5, 12.6, 12.6], "optB88-vdW": [-1.53, 0.07, 12.2, 12.3, 12.3], "RPBE": [-1.63, 0.05, 12.3, 12.4, 12.5], "bonds_at_the_saddle": "C–C 1.70 Å", "log10_prefactor": 12.9}, {"step": "C2H2* + O* → CHCHO*", "rev-vdW-DF2": [0.42, 1.32, -1.3, 1.1, 2.9], "r²SCAN+rVV10": [0.38, 1.36, -1.8, 0.8, 2.6], "optB88-vdW": [0.41, 1.33, -1.4, 1.1, 2.8], "RPBE": [0.44, 1.35, -1.7, 0.8, 2.6], "bonds_at_the_saddle": "C–O 1.91 Å", "log10_prefactor": 12.7}, {"step": "CHCHO* → HCO* + CH*", "rev-vdW-DF2": [-0.62, 1.0, 3.1, 4.8, 6.1], "r²SCAN+rVV10": [-0.67, 1.11, 1.9, 3.9, 5.3], "optB88-vdW": [-0.52, 1.01, 3.0, 4.8, 6.1], "RPBE": [-0.6, 0.88, 4.4, 5.9, 7.0], "bonds_at_the_saddle": "C–C 1.88 Å", "log10_prefactor": 13.7}, {"step": "HCO* → CO* + H*", "times": "2", "rev-vdW-DF2": [-0.87, 0.71, 7.1, 8.4, 9.3], "r²SCAN+rVV10": [-0.95, 0.84, 5.7, 7.2, 8.3], "optB88-vdW": [-0.91, 0.65, 7.7, 8.9, 9.7], "RPBE": [-1.19, 0.41, 10.3, 11.0, 11.5], "bonds_at_the_saddle": "C–H 1.17 Å", "log10_prefactor": 14.6}, {"step": "CO* + O* → CO2*", "times": "5", "rev-vdW-DF2": [0.86, 0.95, 2.3, 4.0, 5.2], "r²SCAN+rVV10": [0.84, 1.04, 1.4, 3.3, 4.6], "optB88-vdW": [0.95, 1.0, 1.4, 3.2, 4.5], "RPBE": [1.14, 1.14, -0.6, 1.6, 3.1], "bonds_at_the_saddle": "C–O 1.71 Å", "log10_prefactor": 12.4}, {"step": "CO2* → CO2(g)", "times": "5", "rev-vdW-DF2": [0.3, 0.3, 13.0, 13.1, 13.1], "r²SCAN+rVV10": [0.59, 0.59, 10.5, 11.6, 12.3], "optB88-vdW": [0.24, 0.24, 13.0, 13.1, 13.1], "RPBE": [-0.64, 0.0, 13.0, 13.1, 13.1], "log10_prefactor": 15.7}, {"step": "CH* + O* → HCO*", "rev-vdW-DF2": [0.26, 0.91, 2.9, 4.6, 5.8], "r²SCAN+rVV10": [0.32, 1.0, 1.9, 3.8, 5.1], "optB88-vdW": [0.23, 0.84, 3.7, 5.2, 6.3], "RPBE": [0.28, 0.93, 2.7, 4.4, 5.7], "bonds_at_the_saddle": "C–O 1.99 Å", "log10_prefactor": 12.6}, {"step": "H* + O* → OH*", "times": "3", "rev-vdW-DF2": [-0.02, 0.82, 5.0, 6.5, 7.5], "r²SCAN+rVV10": [-0.02, 0.93, 3.8, 5.5, 6.7], "optB88-vdW": [-0.04, 0.86, 4.6, 6.1, 7.2], "RPBE": [-0.07, 0.84, 4.8, 6.2, 7.3], "bonds_at_the_saddle": "O–H 1.40 Å", "log10_prefactor": 13.6}, {"step": "2 OH* → H2O* + O*", "times": "3/2", "rev-vdW-DF2": [0.47, 0.47, 9.8, 10.8, 11.4], "r²SCAN+rVV10": [0.59, 0.59, 8.5, 9.7, 10.6], "optB88-vdW": [0.47, 0.47, 9.8, 10.8, 11.3], "RPBE": [0.35, 0.35, 10.9, 11.2, 11.5], "bonds_at_the_saddle": "O–H 1.22 Å, H–O 1.22 Å", "log10_prefactor": 14.9}, {"step": "H2O* → H2O(g)", "times": "3/2", "rev-vdW-DF2": [0.56, 0.56, 9.5, 10.3, 10.9], "r²SCAN+rVV10": [0.72, 0.72, 7.8, 9.0, 9.7], "optB88-vdW": [0.56, 0.56, 9.5, 10.3, 10.9], "RPBE": [0.14, 0.14, 13.0, 13.1, 13.1], "log10_prefactor": 15.3}]}, {"dose": "H2", "sum": "H2(g) + O* → H2O(g)", "steps": [{"step": "H2(g) → H2*", "rev-vdW-DF2": [-0.05, 0.0, 5.8, 5.7, 5.7], "r²SCAN+rVV10": [-0.07, 0.0, 5.8, 5.7, 5.7], "optB88-vdW": [-0.06, 0.0, 5.8, 5.7, 5.7], "RPBE": [0.03, 0.03, 5.8, 5.7, 5.7]}, {"step": "H2* → 2 H*, with no saddle by assumption", "note": "Many starts of H2* fell apart as they relaxed on the learned potential PET-MAD, so the simulation lets it split and rejoin with no saddle, beside any path that has one. DFT didn't test that.", "reaction_energy_eV": {"rev-vdW-DF2": -1.24, "r²SCAN+rVV10": -1.51, "optB88-vdW": -1.13, "RPBE": -1.04}}, {"step": "H* + O* → OH*", "times": "2", "values": "as above"}, {"step": "2 OH* → H2O* + O*", "values": "as above"}, {"step": "H2O* → H2O(g)", "values": "as above"}]}]}, "competing_reactions": {"fastest_steps_of_each_reactant_and_ligand": {"IrCp(CO)2*": [{"step": "IrCp(CO)2* → Ir(Cp)* + 2 CO*, with no saddle by assumption", "values": "as above"}, {"step": "IrCp(CO)2* → IrCp(CO)* + CO*", "note": "Its lowest proposed path had no saddle. Any further barrier is the height of a pose on that path over the lowest one.", "rev-vdW-DF2": [-0.41, 0.11, 11.6, 11.8, 12.0], "r²SCAN+rVV10": [-0.47, 0.06, 12.1, 12.2, 12.3], "optB88-vdW": [-0.45, 0.1, 11.7, 11.9, 12.1], "RPBE": [-0.52, 0.11, 11.6, 11.8, 11.9], "log10_prefactor": 12.8}, {"step": "IrCp(CO)2* → Ir(cyclo[CCHCHCHCH])(CO)2* + H*", "rev-vdW-DF2": [-0.59, 0.69, 6.8, 7.9, 8.7], "r²SCAN+rVV10": [-0.71, 0.6, 7.7, 8.6, 9.3], "optB88-vdW": [-0.55, 0.77, 5.9, 7.2, 8.1], "RPBE": [-0.56, 0.7, 6.7, 7.8, 8.6], "bonds_at_the_saddle": "C–H 1.37 Å", "log10_prefactor": 13.9}, {"step": "IrCp(CO)2* → IrCp(CO)2(g)", "rev-vdW-DF2": [4.7, 4.7, -30.9, -22.2, -16.1], "r²SCAN+rVV10": [5.28, 5.28, -37.2, -27.4, -20.5], "optB88-vdW": [4.53, 4.53, -29.1, -20.7, -14.8], "RPBE": [2.49, 2.49, -7.4, -2.8, 0.4], "log10_prefactor": 19.1}], "H2*": [{"step": "H2* → 2 H*, with no saddle by assumption", "values": "as above"}, {"step": "H2* → H2(g)", "values": "as above"}], "(Cp)*": [{"step": "(Cp)* → CHCHCHCHCH*", "rev-vdW-DF2": [0.34, 0.94, 3.0, 4.7, 5.9], "r²SCAN+rVV10": [0.29, 0.91, 3.4, 5.0, 6.2], "optB88-vdW": [0.36, 0.99, 2.5, 4.3, 5.6], "RPBE": [0.38, 0.98, 2.6, 4.4, 5.6], "bonds_at_the_saddle": "C–C 1.98 Å", "log10_prefactor": 13.0}, {"step": "(Cp)* + O* → cyclo[CCHCHCHCH]* + OH*", "rev-vdW-DF2": [0.54, 1.08, 1.6, 3.5, 4.8], "r²SCAN+rVV10": [0.5, 1.09, 1.6, 3.5, 4.8], "optB88-vdW": [0.56, 1.14, 1.0, 3.0, 4.4], "RPBE": [0.55, 1.15, 0.9, 2.9, 4.3], "bonds_at_the_saddle": "C–H 1.71 Å, H–O 1.05 Å", "log10_prefactor": 13.0}, {"step": "(Cp)* → cyclo[CCHCHCHCH]* + H*", "rev-vdW-DF2": [0.57, 1.29, 1.0, 3.2, 4.8], "r²SCAN+rVV10": [0.51, 1.31, 0.8, 3.0, 4.6], "optB88-vdW": [0.6, 1.32, 0.7, 2.9, 4.5], "RPBE": [0.62, 1.33, 0.7, 2.9, 4.5], "bonds_at_the_saddle": "C–H 1.62 Å", "log10_prefactor": 14.6}], "CO*": [{"step": "CO* → CO(g)", "values": "as above"}, {"step": "CO* → C* + O*", "rev-vdW-DF2": [0.7, 2.12, -10.3, -6.5, -3.8], "r²SCAN+rVV10": [0.64, 2.19, -11.0, -7.1, -4.3], "optB88-vdW": [0.81, 2.15, -10.7, -6.8, -4.0], "RPBE": [1.04, 2.48, -14.2, -9.7, -6.5], "bonds_at_the_saddle": "C–O 2.00 Å", "log10_prefactor": 12.1}]}, "the_precursor_alone": {"about": "One dose and purge of the precursor on the clean face at 400 °C, in rev-vdW-DF2's simulation.", "gases_given_off_less_taken_up_per_nm2": {"CO(g)": 6.9, "H2(g)": 4.3, "IrCp(CO)2(g)": -3.4, "C2H2(g)": 0.56, "CH2CHCCH(g)": 0.024}, "left_on_each_nm2": {"CHCCHC*": 3.6, "C*": 0.97, "C2*": 0.17}, "doubt": "For its gases to leave at 400 °C, the model's crowding has to weaken their binding: C2H2's by at least 1.2 eV. On a real face they may stay, or react in another way.", "one_of_its_routes": "IrCp(CO)2(g) → Ir(s) + 5/4 CHCCHC* + 2 CO(g) + 5/4 H2(g)", "steps": [{"step": "IrCp(CO)2(g) → IrCp(CO)2*", "values": "as above"}, {"step": "IrCp(CO)2* → Ir(Cp)* + 2 CO*, with no saddle by assumption", "values": "as above"}, {"step": "Ir(Cp)* → Ir(cyclo[CCHCHCHCH])* + H*", "values": "as above"}, {"step": "Ir(cyclo[CCHCHCHCH])* → Ir* + cyclo[CCHCHCHCH]*", "values": "as above"}, {"step": "cyclo[CCHCHCHCH]* → cyclo[CCCHCHCH]* + H*", "values": "as above"}, {"step": "cyclo[CCCHCHCH]* → CCHCHCHC*", "values": "as above"}, {"step": "CCHCHCHC* → CHCHC* + CHC*", "rev-vdW-DF2": [-0.04, 1.18, 1.4, 3.5, 4.9], "r²SCAN+rVV10": [-0.09, 1.25, 0.6, 2.8, 4.4], "optB88-vdW": [-0.02, 1.2, 1.1, 3.3, 4.8], "RPBE": [-0.06, 1.2, 1.2, 3.3, 4.8], "bonds_at_the_saddle": "C–C 2.04 Å", "log10_prefactor": 13.9}, {"step": "CHCHC* → CHC* + CH*", "rev-vdW-DF2": [-0.79, 1.01, 3.0, 4.8, 6.1], "r²SCAN+rVV10": [-0.9, 0.97, 3.4, 5.1, 6.3], "optB88-vdW": [-0.67, 1.04, 2.7, 4.5, 5.8], "RPBE": [-0.76, 1.05, 2.6, 4.5, 5.8], "bonds_at_the_saddle": "C–C 1.99 Å", "log10_prefactor": 13.7}, {"step": "CO* → CO(g)", "times": "2", "values": "as above"}, {"step": "CH* → C* + H*", "times": "1/2", "rev-vdW-DF2": [0.09, 1.03, 3.5, 5.2, 6.5], "r²SCAN+rVV10": [0.01, 1.06, 3.3, 5.0, 6.3], "optB88-vdW": [0.13, 1.09, 2.9, 4.8, 6.1], "RPBE": [0.14, 1.08, 3.0, 4.8, 6.1], "bonds_at_the_saddle": "C–H 1.46 Å", "log10_prefactor": 14.3}, {"step": "CH* + C* → CHC*", "times": "1/2", "rev-vdW-DF2": [0.58, 1.93, -7.6, -4.0, -1.4], "r²SCAN+rVV10": [0.71, 2.06, -8.9, -5.1, -2.4], "optB88-vdW": [0.47, 1.88, -7.0, -3.5, -1.0], "RPBE": [0.56, 1.91, -7.3, -3.8, -1.3], "bonds_at_the_saddle": "C–C 1.95 Å", "log10_prefactor": 13.0}, {"step": "2 CHC* → CHCCHC*", "times": "5/4", "rev-vdW-DF2": [0.23, 1.59, -4.1, -1.1, 1.0], "r²SCAN+rVV10": [0.32, 1.7, -5.3, -2.1, 0.1], "optB88-vdW": [0.22, 1.63, -4.5, -1.5, 0.7], "RPBE": [0.25, 1.61, -4.2, -1.2, 0.9], "bonds_at_the_saddle": "C–C 1.84 Å", "log10_prefactor": 12.9}, {"step": "2 H* → H2*, with no saddle by assumption", "times": "5/4", "values": "as above"}, {"step": "H2* → H2(g)", "times": "5/4", "values": "as above"}, {"step": "Ir* → Ir(s)", "values": "as above"}]}, "by_thermodynamics": {"about": "Each reactant's most favourable overall reaction by itself or with the film, whatever its rate, among the calculated solids and this network's gases, by rev-vdW-DF2's free energy at 300 °C.", "IrCp(CO)2": {"reaction": "IrCp(CO)2(g) → Ir(s) + 19/4 C(s) + CO2(g) + 5/4 CH4(g)", "electronic energy, and free energy at 200, 300 and 400 °C with each gas at 1 bar, in eV": {"rev-vdW-DF2": [-3.67, -4.13, -4.22, -4.3], "r²SCAN+rVV10": [-3.79, -4.25, -4.34, -4.42], "optB88-vdW": [-3.68, -4.13, -4.22, -4.31], "RPBE": [-2.6, -3.05, -3.14, -3.23]}, "agreement": "The functionals agree on the sign at 300 °C, where they differ by up to 1.20 eV, or 30% of its mean size."}, "O3": {"reaction": "3/2 Ir(s) + O3(g) → 3/2 IrO2(s)", "electronic energy, and free energy at 200, 300 and 400 °C with each gas at 1 bar, in eV": {"rev-vdW-DF2": [-5.52, -4.38, -4.16, -3.93], "r²SCAN+rVV10": [-6.27, -5.12, -4.9, -4.68], "optB88-vdW": [-5.96, -4.81, -4.59, -4.37], "RPBE": [-4.19, -3.04, -2.82, -2.6]}, "agreement": "The functionals agree on the sign at 300 °C, where they differ by up to 2.08 eV, or 51% of its mean size."}, "H2": "none"}, "decomposition_in_the_gas": {"method": "Single points in Gaussian bases in our DFT code, on PBE0-D3(BJ) structures, for the single steps that a search with the learned potential OrbMol-v2 found likeliest. Saddles have transition-state theory's rates, and bonds that break without one a ceiling, from rejoining at every collision. The rates are for 10 Pa of the vapour in 100 Pa of N2, and are forward ones alone, so less is lost where the products rejoin. Surfaces, chains and routes of several steps aren't counted, and can be far faster. Against 5 measured rates of silanes' and aluminium alkyls' eliminations at high pressure, the rates were off by a mean factor of 18.1 in ωB97M-V, 19.8 in PBE0-D3(BJ) and 86.0 in r²SCAN-D4. As free-energy barriers, in ωB97M-V, 8 differences between them of over 0.2 eV (0.68 on average) were 29% off, and 100% had the right sign. So ωB97M-V missed our pass mark (tenfold, with differences under 50% off and 85% right in sign). No transition metal's rate was checked, nor the slowing at low pressure. These rates aren't in the simulation.", "IrCp(CO)2": {"fastest_at_400_°C": "IrCp(CO)2 → IrCp(CO) + CO", "doubts": ["Some of these results are doubtful; see the notes after them."], "log10 of a ceiling on the calculated channels' forward rate per second at 200, 300 and 400 °C": {"ωB97M-V": [-11.3, -6.1, -2.4], "PBE0-D3(BJ)": [-14.3, -8.5, -4.5], "r²SCAN-D4": [-14.4, -8.6, -4.6], "ωB97M(2)": [-14.0, -8.3, -4.4], "CCSD(T)": [-12.7, -7.2, -3.4]}, "notes_on_the_results": {"doubts": ["The fastest channel, IrCp(CO)2 → IrCp(CO) + CO, needs a change of spin, so its real rate may be lower by many powers of ten."]}}, "O3": {"fastest_at_400_°C": "O3 → O2 + O", "log10 of a ceiling on the calculated channels' forward rate per second at 200, 300 and 400 °C": {"ωB97M-V": [0.5, 1.8, 2.7], "PBE0-D3(BJ)": [0.5, 1.8, 2.7], "r²SCAN-D4": [-1.4, 0.2, 1.4], "ωB97M(2)": [0.3, 1.6, 2.5], "CCSD(T)": [-1.6, 0.1, 1.3]}}, "H2": {"fastest_at_400_°C": "H2 → 2 H", "log10 of a ceiling on the calculated channels' forward rate per second at 200, 300 and 400 °C": {"ωB97M-V": [-39.8, -31.6, -25.8], "PBE0-D3(BJ)": [-38.0, -30.1, -24.5], "r²SCAN-D4": [-39.4, -31.3, -25.6], "ωB97M(2)": [-39.8, -31.6, -25.8], "CCSD(T)": [-40.2, -31.9, -26.1]}}}}, "simulated_growth": {"about": "Simulated every 25 °C. Growth is the metal's atoms a nm² in the last cycle, and counts from 0.15. It's unlimited, as in chemical vapour deposition, if it's over 30 or if a dose of the precursor by itself still deposits over a quarter as much after 200 to 1,900 s of it, on the shared steps, which lack any traps or routes that this cycle's add. That deposit may then still be changing, by tenfold or more. What one reactant deposits otherwise is named at about that share, and etching is a net loss of the metal. Such rates assume an endless supply of gas. Self-limited growth needn't be saturated, since the cycle may clear the residues that stop a reactant by itself. A window is where growth is self-limited, the metal's share of the deposit is within 9 at.% of the film's, the precursor doesn't go on depositing with its residues, and no foreign solid is named. One is named only if it's favoured at the end of every dose (in unlimited growth, of the precursor's), among the elements and the incomplete set of compounds, nearly all binary, that were calculated. The face also has to hold over one atom a nm² of each of its foreign elements, even if only in whole ligands, so a solid may be favoured within a window too. Of several, the one that gains most for each of its atoms is named, though another may be more stable. Where the cycles swing, and no solid passes that test in all of them, one that passes it in over half of them is named. All four functionals put every checked deposition from a halide, a carbonyl or RuO4 too far uphill, by about half of its enthalpy's mean size, so a lack of growth, or etching, may be false even where they agree.", "doubt": "As the precursor lands, a ligand already lets go of much of its hold on the metal, so its binding includes that, and its first barriers aren't those of the whole molecule. Whether a search finds such a form is partly chance, and can make similar precursors' binding differ by over 2 eV. The precursor's carbon has no sink in the model's main runs, so any that stays shuts the face, and limits the growth by assumption. A lack of deposition by the precursor alone, or a window's upper end, is therefore no sign that it's stable. In the other limit, if its carbon can also become graphite with no barrier, which may be too easy, the precursor alone first goes on depositing at 250 °C in rev-vdW-DF2. Only bare C atoms and chains become graphite, so any other fragments can jam the face, and delay that by over 100 K. IrO2 or IrO3 leaves as fast as its vapour pressure in the model allows at 325 to 650 °C in rev-vdW-DF2; 500 to 650 °C in r²SCAN+rVV10; 350 to 650 °C in optB88-vdW. That rate is an upper bound, and the pressure can be several powers of ten off, so any etching, onset or end of growth there is unsure. Up to 400 °C the film is etched as IrO3 in only some functionals (400 °C in rev-vdW-DF2; 50 to 400 °C in RPBE), so that may be their error. At 50 °C that gas's vapour pressure is about 1e-21 Pa in rev-vdW-DF2, 1e-30 Pa in r²SCAN+rVV10, 1e-22 Pa in optB88-vdW and 1e2 Pa in RPBE.", "rev-vdW-DF2": {"outcomes": {"50 to 375 °C": "self-limited growth", "400 to 650 °C": "etching"}, "°C": [100, 150, 200, 250, 300, 350, 400], "Ir in a cycle": [2.1, 3.2, 3.7, 3.5, 3.4, 3.0, -3.3], "Ir from the precursor alone, with no sink for its carbon": [0.021, 0, 0, 0, 0, 0, 0], "Ir from the precursor alone, if its residues can form solids, and its carbon graphite, with no barrier": [0.021, 0, 0, 2.1, 4.1, 8.4, 53], "C left in broken ligands by its first dose": [10, 14, 17, 17, 17, 16, 16]}, "r²SCAN+rVV10": {"outcomes": {"50 °C": "no growth of Ir", "75 to 575 °C": "self-limited growth", "600 to 650 °C": "etching"}, "°C": [100, 150, 200, 250, 300, 350, 400], "Ir in a cycle": [1.8, 2.3, 3.8, 3.5, 3.5, 3.4, 3.4], "Ir from the precursor alone, with no sink for its carbon": [0.013, 0, 0, 0, 0, 0, 0], "Ir from the precursor alone, if its residues can form solids, and its carbon graphite, with no barrier": [0.013, 0, 0, 1.7, 3.6, 5.5, 25], "earlier_cycles_that_did_grow_where_the_last_doesn't,_if_ten_or_more": {"50 °C": 10}, "C left in broken ligands by its first dose": [9.7, 11, 17, 17, 17, 16, 16], "at_50_°C_where_the_cycles_give_no_growth": {"left_on_each_nm2": {"H*": 14, "CHCHO*": 5.1, "C2H2*": 0.27, "CHCHCCHCH*": 0.056}}}, "optB88-vdW": {"outcomes": {"50 to 400 °C": "self-limited growth", "425 to 650 °C": "etching"}, "°C": [100, 150, 200, 250, 300, 350, 400], "Ir in a cycle": [2.3, 3.4, 3.6, 4.3, 4.2, 3.8, 2.2], "Ir from the precursor alone, with no sink for its carbon": [0, 0.015, 0, 0, 0, 0, 0.026], "Ir from the precursor alone, if its residues can form solids, and its carbon graphite, with no barrier": [0, 0.015, 0, 0, 0, 2.0, 31], "C left in broken ligands by its first dose": [6.9, 2.1, 5.7, 20, 20, 18, 16]}, "RPBE": {"outcomes": {"50 to 650 °C": "etching"}, "°C": [100, 150, 200, 250, 300, 350, 400], "Ir in a cycle": [-1500, -16000000, -15000000, -14000000, -12000000, -11000000, -10000000], "Ir from the precursor alone, with no sink for its carbon": [0, 0, 0, 0, 0.027, 0, 0], "Ir from the precursor alone, if its residues can form solids, and its carbon graphite, with no barrier": [0, 0, 0, 0, 0.039, 0.59, 4.3], "C left in broken ligands by its first dose": [0.46, 0.11, 0.035, 0.065, 0.24, 2.0, 7.1]}, "rev-vdW-DF2, if every adsorbate crowds every other": {"50 to 100 °C": "self-limited growth", "125 to 200 °C": "self-limited growth, with solid C favoured", "225 to 375 °C": "self-limited growth", "400 to 650 °C": "etching"}}, "one_simulated_cycle": {"about": "Cycle 3 of rev-vdW-DF2's simulation at 225 °C, on each nm². Only the largest amounts are given.", "doses": [{"dose": "IrCp(CO)2", "gases_given_off_less_taken_up": {"CO(g)": 7.2, "IrCp(CO)2(g)": -3.6, "H2(g)": 3.0, "CpH(g)": 0.15, "C2H2(g)": 0.052, "CH2CHCCH(g)": 0.0061}, "left_after_its_purge": {"CCHCHCHC*": 2.5, "CHCHCCHCH*": 0.58, "CHCHCCHC*": 0.26, "CHCHC*": 0.076}}, {"dose": "O3", "gases_given_off_less_taken_up": {"O2(g)": 26000000, "O3(g)": -17000000, "CO2(g)": 17, "H2O(g)": 5.5, "CO(g)": 0.2}, "left_after_its_purge": {"O*": 13}}, {"dose": "H2", "gases_given_off_less_taken_up": {"H2(g)": -13, "H2O(g)": 13}, "left_after_its_purge": {}}]}, "simulated_window_up_to_400_°C": {"rev-vdW-DF2": "50 to 375 °C", "r²SCAN+rVV10": "75 to 400 °C", "optB88-vdW": "50 to 400 °C", "RPBE": "none", "agreement": "The functionals disagree on whether there is one.", "rev-vdW-DF2, if every adsorbate crowds every other": "50 to 100 and 225 to 375 °C", "rev-vdW-DF2, if the steps whose tops weren't found have no barrier": "50 to 375 °C", "what the precursor's own deposition leaves of each window if its carbon can also become graphite with no barrier": {"rev-vdW-DF2": "50 to 225 °C", "r²SCAN+rVV10": "75 to 225 °C", "optB88-vdW": "50 to 325 °C"}, "caveat": "Within rev-vdW-DF2's window, a long dose of the precursor by itself favours solid C. It might go on decomposing on that solid, which the model can't show, so a real window may end far lower.", "solids_within_a_cycle": "At 225 °C rev-vdW-DF2 favours solid C after IrCp(CO)2, by 1.58 eV an atom; and IrO2 after O3, by 0.49 eV an atom. The model keeps such atoms on top, for another dose to remove, so a real film may be less pure, or that solid."}}